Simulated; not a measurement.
{"material": "amorphous Hf₆₀Zr₄₀ oxide", "family": "amorphous high-κ oxides", "design": {"base": "Hf", "second": "Zr", "second_percent": 40, "third": null, "third_percent": 0, "fourth": null, "fourth_percent": 0, "nitrogen": 0}, "nominal_atomic_percent": {"Hf": 20.0, "O": 66.67, "Zr": 13.33}, "method": "One cell of this glass, which learned potentials quenched from the melt and DFT then relaxed. One cell's values scatter about the glass's. Springs kept the hot anions from pairing. So fast a quench leaves more disorder than a real glass has, and the composition may really crystallise or unmix. VASP then calculated the cells in r²SCAN+rVV10 at one k-point, without spin. A cell counts as relaxed if no force is over 0.15 eV/Å. A learned potential proposes how the ions follow a strain or a field, and directions in which it slides are pinned. That can leave one cell's modulus a fifth too high. The moduli are Voigt's averages, an upper bound. Neighbours are counted within 1.32 times the cation's usual distance to its three nearest anions, and their means are over the cations. The mean bond length averages each kind of bond's median. The formation energy is from the elements' crystals and molecules, whose runs had their own cutoff and k-meshes, with no correction. The electrons' responses are plain r²SCAN's. The spectrum is of independent electrons on a finer mesh, with the empty bands raised by HSE06's shift. Tauc's line is fitted where α is 30,000 to 200,000 per cm, and no gap is given where it ends well below the cells' lowest transitions. The index is at 633 nm, from ε∞ in a finite field, with that spectrum's dispersion.", "check_against_measurements": {"summary": "Against measurements on dense films and bulk glasses of oxides and oxynitrides, this method's mean error, and its root-mean-square error in a change, were: density 1% low and 5% (45 cases); Young's modulus 18% low and 21% (29 cases); index 1% high and 3% (34 cases); dielectric constant κ 3% low and 37% (76 cases); Tauc gap 13% low and 23% (31 cases, and 1 with no value). Over amorphous materials of all sorts, they were 1% high and 2% for 50 bond lengths, and 1% high and 13% for 53 coordination numbers. No formation energy or thermal conductivity was compared.", "properties": {"density": {"bar": "met", "least_change_taken_as_resolved": "12%"}, "Young's modulus": {"bar": "missed, with an error in a change of 21% (23% among films), against a bar of 11% and 64% for predicting no change", "least_change_taken_as_resolved": "26%"}, "refractive index": {"bar": "missed, with an error in a change of 4.1% among films, against a bar of 3.5% and 19% for predicting no change", "least_change_taken_as_resolved": "7%"}, "dielectric constant κ": {"bar": "missed, with an error in a change of 37% (45% among films), against a bar of 15% and 90% for predicting no change", "least_change_taken_as_resolved": "57%"}, "Tauc gap": {"bar": "missed, with an error in a change of 23%, against a bar of 9% and 39% for predicting no change", "least_change_taken_as_resolved": "26%"}, "mean bond length": {"bar": "missed, with an error in a change of 2.7% among films, against a bar of 2% and 22% for predicting no change", "least_change_taken_as_resolved": "4%"}, "mean coordination number": {"bar": "missed, with an error in a change of 13% (15% among films), against a bar of 10% and 69% for predicting no change", "least_change_taken_as_resolved": "17%"}}}, "known_limit": "In the comparison with measurements, five of nine films with much La or Zr had a calculated κ of 1.6 to 1.8 times the measured one, though two of LaLuO₃ had a third too little. So a rise in κ that comes from adding either may not be real.", "atoms_in_the_cell": {"Hf": 20, "O": 66, "Zr": 13}, "density_g_per_cm3": 7.903, "youngs_modulus_gpa": 159.303, "mean_coordination": 6.364, "mean_bond_length_angstrom": 2.105, "formation_energy_ev_per_atom": -3.711, "static_dielectric_constant": 21.653, "refractive_index": 2.133, "tauc_gap_ev": 5.29, "bulk_modulus_gpa": 132.875, "shear_modulus_gpa": 61.262, "electronic_dielectric_constant": 4.41, "hse06_gap_between_levels_at_gamma_ev": 5.1, "failures": [], "structure_from_the_learned_potential": {"cubic_cell_side_angstrom": 10.711, "positions_angstrom": {"Hf": [[8.226, 10.253, 4.205], [10.425, 6.908, 1.677], [4.331, 7.249, 4.776], [5.783, 9.808, 6.306], [4.835, 5.218, 10.18], [1.446, 0.055, 6.634], [8.632, 3.096, 2.37], [0.852, 1.954, 1.588], [1.13, 9.862, 3.239], [8.443, 7.824, 7.0], [5.876, 2.469, 8.282], [2.958, 4.96, 6.966], [10.452, 3.471, 6.895], [7.318, 2.219, 5.191], [9.295, 2.373, 9.948], [8.506, 0.295, 7.858], [9.361, 10.02, 0.994], [4.995, 10.556, 3.03], [0.814, 7.479, 6.449], [6.747, 8.081, 1.57]], "O": [[2.261, 3.195, 2.575], [10.498, 3.447, 2.543], [1.135, 8.218, 2.065], [10.265, 10.1, 7.335], [7.45, 9.559, 0.187], [8.694, 7.886, 1.918], [8.385, 5.219, 2.878], [6.74, 3.401, 3.554], [2.697, 1.739, 0.554], [1.201, 9.255, 5.178], [8.606, 0.705, 5.849], [1.537, 3.724, 8.054], [1.964, 8.862, 7.621], [1.901, 6.235, 8.386], [3.1, 4.196, 10.231], [6.395, 0.969, 7.088], [2.398, 4.141, 5.119], [4.724, 9.202, 4.579], [4.831, 5.479, 5.677], [4.485, 5.944, 8.242], [8.268, 3.71, 0.368], [5.401, 1.045, 1.346], [9.788, 9.85, 3.08], [2.254, 8.726, 10.176], [10.227, 7.713, 8.069], [4.045, 3.294, 7.711], [2.592, 6.72, 5.799], [4.804, 8.077, 6.787], [0.833, 1.947, 6.101], [6.685, 6.179, 0.574], [3.068, 9.866, 2.571], [7.368, 8.882, 5.458], [8.362, 1.487, 3.521], [10.252, 8.514, 0.035], [1.183, 1.132, 3.551], [10.017, 5.915, 10.704], [4.807, 9.508, 9.033], [4.211, 4.638, 2.817], [9.074, 3.636, 5.339], [3.182, 0.721, 5.901], [6.625, 3.52, 6.607], [4.996, 9.157, 1.177], [0.556, 2.918, 10.393], [5.552, 3.893, 0.868], [9.767, 7.6, 5.414], [3.186, 7.0, 3.095], [7.375, 9.35, 7.849], [6.926, 9.732, 2.769], [9.721, 4.388, 8.816], [4.586, 1.488, 9.459], [9.335, 1.51, 1.124], [0.274, 6.056, 3.48], [6.208, 0.523, 4.669], [7.692, 6.187, 5.871], [0.128, 5.4, 6.258], [7.288, 1.363, 9.505], [4.1, 7.005, 10.588], [4.148, 1.685, 3.482], [1.563, 5.745, 1.107], [6.444, 4.357, 9.044], [1.67, 0.598, 8.621], [7.535, 6.594, 8.384], [0.64, 10.686, 1.239], [5.894, 6.982, 3.166], [9.23, 2.2, 7.906], [9.686, 0.17, 9.696]], "Zr": [[3.624, 7.975, 8.639], [3.054, 8.2, 1.278], [5.787, 10.642, 10.386], [2.513, 2.179, 4.649], [6.253, 5.428, 7.084], [9.341, 5.607, 4.701], [0.485, 9.372, 9.21], [1.024, 5.014, 9.825], [8.234, 5.436, 9.91], [2.153, 5.189, 3.06], [2.67, 2.237, 9.248], [4.11, 2.695, 1.695], [6.172, 5.06, 2.541]]}}, "structure_relaxed_by_dft": {"cubic_cell_side_angstrom": 10.688, "positions_angstrom": {"Hf": [[8.212, 10.21, 4.218], [10.402, 6.905, 1.66], [4.333, 7.228, 4.755], [5.733, 9.794, 6.328], [4.822, 5.211, 10.16], [1.444, 0.041, 6.62], [8.62, 3.081, 2.381], [0.858, 1.953, 1.581], [1.135, 9.837, 3.224], [8.42, 7.825, 7.01], [5.864, 2.474, 8.263], [2.943, 4.951, 6.938], [10.433, 3.459, 6.856], [7.296, 2.208, 5.182], [9.267, 2.368, 9.931], [8.493, 0.296, 7.842], [9.337, 10.014, 1.004], [4.994, 10.531, 3.035], [0.803, 7.462, 6.44], [6.736, 8.061, 1.565]], "O": [[2.268, 3.186, 2.57], [10.489, 3.451, 2.556], [1.138, 8.202, 2.061], [10.238, 10.053, 7.318], [7.439, 9.544, 0.193], [8.677, 7.873, 1.931], [8.359, 5.201, 2.876], [6.713, 3.374, 3.548], [2.691, 1.733, 0.549], [1.2, 9.242, 5.164], [8.598, 0.707, 5.839], [1.523, 3.714, 8.024], [1.965, 8.84, 7.599], [1.896, 6.226, 8.35], [3.085, 4.196, 10.203], [6.397, 0.974, 7.078], [2.367, 4.134, 5.102], [4.687, 9.188, 4.59], [4.806, 5.441, 5.657], [4.459, 5.923, 8.227], [8.257, 3.709, 0.385], [5.4, 1.033, 1.341], [9.776, 9.843, 3.069], [2.255, 8.706, 10.149], [10.202, 7.685, 8.07], [4.029, 3.284, 7.684], [2.582, 6.708, 5.771], [4.828, 8.003, 6.767], [0.835, 1.928, 6.063], [6.659, 6.179, 0.568], [3.074, 9.844, 2.562], [7.328, 8.871, 5.483], [8.332, 1.459, 3.511], [10.231, 8.495, 0.054], [1.196, 1.127, 3.528], [9.994, 5.893, 10.681], [4.792, 9.522, 8.93], [4.207, 4.626, 2.816], [9.052, 3.623, 5.31], [3.195, 0.71, 5.913], [6.626, 3.52, 6.599], [4.992, 9.134, 1.144], [0.555, 2.929, 10.369], [5.545, 3.88, 0.857], [9.733, 7.615, 5.405], [3.178, 6.982, 3.081], [7.352, 9.337, 7.873], [6.908, 9.699, 2.779], [9.663, 4.375, 8.772], [4.581, 1.496, 9.451], [9.341, 1.514, 1.134], [0.271, 6.066, 3.475], [6.194, 0.502, 4.68], [7.675, 6.182, 5.867], [0.117, 5.402, 6.241], [7.289, 1.382, 9.48], [4.099, 7.0, 10.555], [4.147, 1.673, 3.481], [1.564, 5.751, 1.095], [6.42, 4.357, 9.026], [1.659, 0.59, 8.609], [7.497, 6.597, 8.379], [0.655, 10.66, 1.214], [5.882, 6.969, 3.164], [9.276, 2.171, 7.893], [9.664, 0.176, 9.685]], "Zr": [[3.617, 7.944, 8.605], [3.05, 8.178, 1.276], [5.771, 10.608, 10.345], [2.515, 2.171, 4.642], [6.224, 5.43, 7.065], [9.315, 5.614, 4.69], [0.495, 9.367, 9.214], [1.02, 5.005, 9.805], [8.219, 5.424, 9.878], [2.135, 5.178, 3.06], [2.66, 2.234, 9.223], [4.116, 2.68, 1.686], [6.162, 5.041, 2.536]]}}, "run_times": ["melt and quench on the learned potential PET-MAD-S 1.6 (with VASP's single points, to correct its pressure), 6 runs (99 to 102 atoms): 3,705 to 4,914 s each on 4 vCPUs (Intel Xeon).", "r²SCAN+rVV10 relaxation in VASP, 6 runs (99 to 102 atoms): 340 to 834 s each on 16 vCPUs (AMD EPYC).", "r²SCAN response to a field in VASP, 4 runs (99 to 102 atoms): 1,452 to 2,367 s each on 16 vCPUs (AMD EPYC).", "r²SCAN+rVV10 force constants in VASP, 4 runs (99 to 102 atoms): 559 to 889 s each on 16 vCPUs (AMD EPYC, Intel Xeon).", "r²SCAN+rVV10 elastic constants in VASP, 6 runs (99 to 102 atoms): 806 to 1,573 s each on 16 vCPUs (AMD EPYC, Intel Xeon).", "HSE06 levels in VASP, 4 runs (99 to 102 atoms): 200 to 443 s each on 16 vCPUs (AMD EPYC, Intel Xeon).", "r²SCAN optical spectrum in VASP, 4 runs (99 to 102 atoms): 737 to 1,005 s each on 16 vCPUs (AMD EPYC, Intel Xeon)."]}